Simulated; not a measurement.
{"title": "A matched pair for the selective deposition of Mo: MoF₆, with no inhibitor, on TiSi₂(001) and on Si₃N₄", "precursor": "MoF₆ [molybdenum hexafluoride]", "co-reactant": "H₂ [hydrogen]", "series": ["Selective deposition: MoF₆ [molybdenum hexafluoride], with no inhibitor, on two surfaces. The first is each member in turn, and the second is amorphous Si₃N₄ with 4.3 NH₂ and 4.3 NH per nm²"], "method": "Plane-wave PAW DFT, on periodic slabs. Learned potentials quenched any glass and proposed the poses and paths, and r²SCAN+rVV10 refined the lowest, so it gives the structures, bond lengths and charges. The other functionals' energies are single points on those structures, with hybrids only where the slab has a gap. A lower pose or path may exist, and only a few sorts of first reaction were searched.", "known_errors": "Such calculations failed our test of whether they predict a measured selectivity. A kinetic rule, which we fixed beforehand, turned their energies into a call of growth on one surface, on the other, or with no selectivity. It was right for 22 of 50 published cases (44%), where always saying “no selectivity” is right for 25. Of the 25 selective cases it got 6 and had 3 backwards, and it called 9 of the other 25 selective. Where all the functionals agreed it was right for 19 of 38. On 24 further cases it got 11, as does that same guess. This tests the slabs, the energies and that rule together, and says nothing of any one energy's accuracy. The simpler comparisons of rates that are given here weren't tested themselves, and neither they nor the methods' agreement should be read as a forecast of whether or where a film grows. Each surface is one small, ideal patch, which is taken to stay as it is. A rate is that of the most reactive site that was found, however scarce, so a face with few such sites can seem as reactive as one with many. Steps, grain boundaries, dirt, later reactions, the precursor's decomposition in the gas and the growth of nuclei are left out, so a ratio of first steps' rates isn't a film's selectivity. This method's transition states missed our check against measurements: r²SCAN+rVV10 put 18 of 19, mostly of small molecules on silicon and metals, lower against the gas than experiments do, and was off by 0.38 eV on average (76% of their mean size, or 3.7 decades in a rate at 250 °C), and rev-vdW-DF2 by 0.30 eV (59%). A second check judged r²SCAN+rVV10's mean errors by pass marks that we fixed beforehand. Its measurements are mostly of small molecules, and its desorptions mostly of weakly bound ones, near 200 K. The 55 free-energy barriers to desorption from metals were 22% off, mostly too high, which passes, but is no better than guessing one value for all (rev-vdW-DF2 was 30% off, mostly too low, and misses). Without Au and Ag r²SCAN+rVV10's error is 32%, which would miss. The 31 on bare oxides and graphite were 18% off, which passes (rev-vdW-DF2 was 29% off, and misses). The 20 prefactors of desorption were 1.5 decades off, mostly too high, which only just passes, but is no better than guessing one value for all. The 16 free-energy barriers to a first reaction on metals were 26% off, mostly too low, which misses (rev-vdW-DF2 was 26% off, mostly too low, and misses). The 14 free-energy barriers to a layer's decomposition on metals were 51% off, mostly too high, which misses, and is no better than guessing one value for all (rev-vdW-DF2 was 50% off, and misses). The worst was four times too high, in a perfect layer that left its fragments no free site, and 3 more layers gave no value. The 10 chances that a precursor reacts at a collision were 4.2 decades off, too high in 8, which misses, and is no better than guessing one value for all (rev-vdW-DF2 was 4.0 decades off, too high in 8, and misses). About half of those references are our estimates from the dose that saturates a face, whereas the calculation is for its best site. The 12 chances that H₂ or CH₄ reacts at a collision with a metal were 1.6 decades off, too high in 12, which passes (rev-vdW-DF2 was 1.0 decades off, too high in 10, and passes). The 43 full layers' densities were 27% off, which misses. On metals the outcome was right for 42 of 43 molecules that react on heating, and 18 of 27 that leave whole, which misses. Another 5 of its slowest cases hadn't ended. No rate was checked for a precursor of Mo, Ru or Hf, on a native oxide, or for any precursor on a layer. The TiSi₂(001) slab isn't in its lowest form. The values here count from the slab as it was prepared, unless they say otherwise. We didn't test whether a state has taken a lower form. The Si₃N₄ slab isn't in its lowest form. The values here count from the slab as it was prepared, unless they say otherwise.", "definitions": "Energies are electronic ones, in eV, with no zero-point term. A binding energy, a top and a reaction energy count from the surface and the molecule apart, and are negative where they lie lower. A reaction's top is its highest saddle, or what stands in for one, and its products may lie higher still. Its barrier is that top above the whole molecule's bound state, as it's given. No barrier was searched between that state and the gas or a path's start, so the desorption barrier is taken as the binding's size. A reaction's values are those of the site where its path was followed, and its product may lie lower at another. A table of the fastest reaction's rates takes each method's own fastest at each temperature. A star marks what is bound to the surface, and ·H a molecule or ligand that has taken up a hydrogen.", "rates": {"about": "Rates are by transition-state theory, from each named method's energies on r²SCAN+rVV10's structures, with a value for each temperature. The spread is the range of the methods' logarithms. rev-vdW-DF2 and optB88-vdW are close kin, so their agreement shows little. Gases are ideal, with their translation, rigid rotation, symmetry number and spin. Calculated vibrations are r²SCAN+rVV10's harmonic ones, of the whole molecule and of the surface's light atoms that it engages. A small imaginary one counts as real, and any under 50 cm⁻¹ is raised to that. Estimated vibrations come from a rule of ours, which turns a gas's rigid motions into soft vibrations and is fitted to calculated ones, so their prefactors are only typical ones. On 919 calculated states, most of them outside that fit, it misses the free energy's thermal part by 12% on average (about 13-fold in a rate at 280 °C), and by far more with bulky ligands, so it's shifted to match a like calculated state where there is one. Every site is taken to cover 0.2 nm², to match the calculated one, to ignore its neighbours and to trap each molecule that strikes it while it's empty. Desorption follows from that by detailed balance. “At once” marks a constant over kT/h, about 10¹³ s⁻¹, where this theory fails and no spread is given. A reaction's rate is how fast an unreacted site is converted for good, if that were its only reaction. A product can fall back until its by-product leaves, or until a further step uses it up, which is assumed to take a second. Only the time that a site spends unreacted is counted, so a rate can exceed that step's. A reaction with no barrier, whose product lies below the bound molecule, is taken straight from the gas, with no wait as that molecule, so its rate is an upper limit. An H atom that splits off an arriving molecule on a metal is assumed not to return. The rate includes the wait for a molecule, so it can't exceed the collisions, and methods that all reach that limit may still differ on the barrier. Tunnelling, other conformers and a weakly bound molecule's free gliding are left out, so the spread isn't the whole error. These are single steps on an ideal face, and not rates of growth.", "celsius": [250, 400, 550], "pressures_Pa": {"precursor": 10, "co-reactant": 100}}, "surfaces": {"TiSi₂(001)": {"is": "bare C54-TiSi₂(001)", "note": "This four-layer slab takes a slight (2×1) distortion, which is calculated and not a measured one.", "work_function_eV": {"r²SCAN+rVV10": 3.84}}, "Si₃N₄": {"is": "amorphous Si₃N₄ with 4.3 NH₂ and 4.3 NH per nm²", "note": "This is one patch of 1.2 nm² of one glass, whose sites differ from each other and from other patches'. Its top has tetrahedra that share an edge, which may be unusually reactive.", "slab's_band_edges_from_the_vacuum_eV": {"r²SCAN+rVV10": {"highest_filled": -4.53, "lowest_empty": -0.76}, "HSE06-D3(BJ)": {"highest_filled": -5.15, "lowest_empty": -0.75}}}}, "precursor_on_the_clean_surfaces": {"TiSi₂(001)": {"cell": "1.57 nm², 96 atoms before the gas, 3×3 k-points and 570 eV", "doubts": ["Some of these results are doubtful; see the notes after them."], "whole_molecule": {"held_by": "2 bonds between its Mo and the face's Si, 1 bond between its F and the face's Si and 4 bonds between its F and the face's Ti", "shortest_distances_Å": {"its Mo to the face's Si": 2.42, "its F to the face's Si": 1.73, "its F to the face's Ti": 1.97}, "its_most_stretched_bond": "Mo–F, by 21%", "bader_charge_of_the_bound_molecule_e": -2.42, "binding_energy_eV": {"r²SCAN+rVV10": -4.51, "rev-vdW-DF2": -3.72, "optB88-vdW": -4.14, "spread": "0.79 eV (18%)"}, "vibrations": "calculated", "desorption": {"log10_prefactor_per_second_at_400_C": 17.6, "log10_rate_constant_per_second": {"r²SCAN+rVV10": [-24.7, -15.2, -9.3], "rev-vdW-DF2": [-17.1, -9.3, -4.4], "optB88-vdW": [-21.2, -12.5, -7.0], "spread": [7.6, 5.9, 4.9]}}}, "fastest_reaction_by_r²SCAN+rVV10_at_400_C": {"equation": "MoF₆ → MoF₅* + F*, with further changes of bonds", "doubts": ["Some of these results are doubtful; see the notes after them."], "sort": "scission of its Mo–F bond", "bader_charge_of_the_gas's_atoms_at_its_end_e": -1.94, "vibrations": "calculated", "notes_on_the_results": {"doubts": ["No barrier was found on the path to its product, so its rate is an upper limit.", "Bonds other than its own changed too, and the energies include that."]}}, "notes_on_the_results": {"doubts": ["The face has rearranged under the bound molecule, in that 5 of its Ti–Si and 5 of its Si–Si bonds parted. The binding includes that, and no barrier to it was searched for.", "The bound molecule has a bond far longer than in the gas (Mo–F, by 21%), so it's only loosely called whole.", "The search for poses also met a reacted state (MoF₆ → MoF₄* + F* + F*) at about -6.8 eV in r²SCAN+rVV10, below the bound molecule and every product on the surface that is given. No path to it is given, so the molecule may be held more firmly than these values and rates suggest."]}}, "Si₃N₄": {"cell": "1.16 nm², 105 atoms before the gas, 1×1 k-points and 570 eV", "whole_molecule": {"held_by": "1 bond between its Mo and the face's N and 4 hydrogen bonds between its F and the face's H", "shortest_distances_Å": {"its Mo to the face's N": 2.32, "its F to the face's H": 2.12}, "bader_charge_of_the_bound_molecule_e": -0.38, "binding_energy_eV": {"r²SCAN+rVV10": -1.23, "rev-vdW-DF2": -0.95, "optB88-vdW": -1.14, "HSE06-D3(BJ)": -1.15, "spread": "0.28 eV (23%)"}, "vibrations": "calculated", "desorption": {"log10_prefactor_per_second_at_400_C": 17.3, "log10_rate_constant_per_second": {"r²SCAN+rVV10": [7.0, 9.3, 10.8], "rev-vdW-DF2": [9.7, 11.4, 12.5], "optB88-vdW": [7.9, 10.0, 11.3], "HSE06-D3(BJ)": [7.8, 9.9, 11.3], "spread": [2.7, 2.1, 1.7]}}}, "fastest_reaction_by_r²SCAN+rVV10_at_400_C": {"equation": "N–H* + MoF₆ → N–MoF₅* + HF", "doubts": ["Some of these results are doubtful; see the notes after them."], "sort": "exchange of its F with the face's N–H", "lengths_at_its_top_Å": {"N–H, parting": 1.43, "Mo–F, parting": 1.9, "Mo–N, forming": 2.2}, "barrier_eV": {"r²SCAN+rVV10": 0.59, "rev-vdW-DF2": 0.58, "optB88-vdW": 0.62, "HSE06-D3(BJ)": 0.6, "spread": "0.04 eV (7%)"}, "reaction_energy_with_the_by_product_in_the_gas_eV": {"r²SCAN+rVV10": -0.37, "rev-vdW-DF2": -0.33, "optB88-vdW": -0.47, "HSE06-D3(BJ)": -0.64, "spread": "0.31 eV (84%)"}, "desorption_barrier_of_the_by_product_eV": {"r²SCAN+rVV10": 0.44, "rev-vdW-DF2": 0.39, "optB88-vdW": 0.44, "HSE06-D3(BJ)": 0.35, "spread": "0.09 eV (20%)"}, "vibrations": "calculated", "log10_prefactor_per_second_at_400_C": 12.1, "notes_on_the_results": {"doubts": ["Another proposed path, which might be lower, came to nothing in DFT."]}}, "other_reactions": [{"equation": "MoF₆ → MoF₅* + F*, opening one of the face's Si–N bonds", "notes_on_the_results": {"doubts": ["At 400 °C its product mostly falls back."]}}]}}, "co_reactant_on_the_clean_surface": {"TiSi₂(001)": {"cell": "1.57 nm², 96 atoms before the gas, 3×3 k-points and 510 eV", "whole_molecule": {"held_by": "no bond or hydrogen bond, going by distances", "shortest_distances_Å": {"its H to the face's Ti": 2.03}, "its_most_stretched_bond": "H–H, by 6%", "bader_charge_of_the_bound_molecule_e": -0.09, "binding_energy_eV": {"r²SCAN+rVV10": -0.43, "rev-vdW-DF2": -0.39, "optB88-vdW": -0.37, "spread": "0.06 eV (14%)"}, "vibrations": "calculated", "desorption": {"log10_prefactor_per_second_at_400_C": 14.6, "log10_rate_constant_per_second": {"r²SCAN+rVV10": [11.5, 12.2, 12.6], "rev-vdW-DF2": [11.9, 12.5, 12.9], "optB88-vdW": [12.1, 12.7, 13.0], "spread": [0.6, 0.5, 0.4]}}}, "fastest_reaction_by_r²SCAN+rVV10_at_400_C": {"equation": "H₂ → H* + H*", "doubts": ["Some of these results are doubtful; see the notes after them."], "sort": "scission of its H–H bond", "lengths_at_its_top_Å": {"H–H, parting": 1.29}, "bader_charge_of_the_gas's_atoms_at_its_end_e": -1.39, "barrier_eV": {"r²SCAN+rVV10": 0.38, "rev-vdW-DF2": 0.41, "optB88-vdW": 0.44, "spread": "0.06 eV (16%)"}, "top_eV": {"r²SCAN+rVV10": -0.05, "rev-vdW-DF2": 0.02, "optB88-vdW": 0.07, "spread": "0.12 eV"}, "reaction_energy_eV": {"r²SCAN+rVV10": -0.54, "rev-vdW-DF2": -0.45, "optB88-vdW": -0.41, "spread": "0.13 eV (24%)"}, "vibrations": "calculated", "log10_prefactor_per_second_at_400_C": 12.5, "notes_on_the_results": {"doubts": ["By r²SCAN+rVV10 at 400 °C its H could return within a second, so its rate holds only if that H is carried off."]}}, "log10_rate_of_the_fastest_reaction_per_site_per_second": {"r²SCAN+rVV10": [4.5, 4.3, 4.2], "rev-vdW-DF2": [3.8, 3.8, 3.8], "optB88-vdW": [3.3, 3.4, 3.5], "spread": [1.2, 0.9, 0.7]}}}, "co_reactant_on_what_the_precursor_leaves_at_250_C": {"Si₃N₄": {"the_fragment": "It's the product of N–H* + MoF₆ → N–MoF₅* + HF. The fragment is taken as given. By r²SCAN+rVV10 at 250 °C and 10 Pa it forms at 10^4.0 s⁻¹ for each site. That first reaction has doubts of its own. An atom that is called the face's may be the fragment's.", "cell": "1.16 nm², 110 atoms before the gas, 1×1 k-points and 570 eV", "whole_molecule": {"held_by": "no bond or hydrogen bond, going by distances", "shortest_distances_Å": {"its H to the face's Si": 3.14}, "bader_charge_of_the_bound_molecule_e": 0.0, "binding_energy_eV": {"r²SCAN+rVV10": -0.08, "rev-vdW-DF2": -0.09, "optB88-vdW": -0.11, "HSE06-D3(BJ)": -0.1, "spread": "0.03 eV"}, "vibrations": "calculated", "desorption": {"log10_prefactor_per_second_at_400_C": 12.4, "log10_rate_constant_per_second": {"r²SCAN+rVV10": [12.7, 12.6, 12.6], "rev-vdW-DF2": [12.6, 12.6, 12.5], "optB88-vdW": [12.4, 12.4, 12.4], "HSE06-D3(BJ)": [12.5, 12.5, 12.4], "spread": [0.3, 0.2, 0.2]}}}, "fastest_reaction_by_r²SCAN+rVV10_at_400_C": {"equation": "MoF₅* + H₂ → MoHF₄* + HF", "doubts": ["Some of these results are doubtful; see the notes after them."], "sort": "transfer of its hydrogen to the fragment's F", "lengths_at_its_top_Å": {"H–H, parting": 2.05, "Mo–F, parting": 3.18, "Mo–H, forming": 1.65}, "barrier_eV": {"r²SCAN+rVV10": 0.89, "rev-vdW-DF2": 0.95, "optB88-vdW": 1.01, "HSE06-D3(BJ)": 0.98, "spread": "0.12 eV (13%)"}, "top_eV": {"r²SCAN+rVV10": 0.81, "rev-vdW-DF2": 0.86, "optB88-vdW": 0.9, "HSE06-D3(BJ)": 0.88, "spread": "0.09 eV (11%)"}, "reaction_energy_with_the_by_product_in_the_gas_eV": {"r²SCAN+rVV10": 1.25, "rev-vdW-DF2": 1.23, "optB88-vdW": 1.31, "HSE06-D3(BJ)": 0.86, "spread": "0.45 eV (36%)"}, "the_same_with_the_product_settled_to_a_lower_form_which_the_rates_do_not_use_eV": {"r²SCAN+rVV10": 1.02, "rev-vdW-DF2": 0.99, "optB88-vdW": 1.09, "HSE06-D3(BJ)": 0.54, "spread": "0.55 eV (54%)"}, "desorption_barrier_of_the_by_product_eV": {"r²SCAN+rVV10": 0.64, "rev-vdW-DF2": 0.59, "optB88-vdW": 0.63, "HSE06-D3(BJ)": 0.6, "spread": "0.05 eV (8%)"}, "vibrations": "calculated", "log10_prefactor_per_second_at_400_C": 9.0, "notes_on_the_results": {"doubts": ["Its saddle is very loose, or another motion's."]}}, "log10_rate_of_the_fastest_reaction_per_site_per_second": {"r²SCAN+rVV10": [-6.8, -4.6, -3.3], "rev-vdW-DF2": [-7.2, -5.0, -3.6], "optB88-vdW": [-7.6, -5.2, -3.8], "HSE06-D3(BJ)": [-7.3, -5.1, -3.7], "spread": [0.8, 0.6, 0.5]}}}, "comparison": {"about": "These are calculated steps on ideal slabs, and no forecast of whether or where a film grows, even where the methods agree. A rule that we built on such steps called 22 of 50 published cases of selective deposition rightly (44%), where always saying “no selectivity” gets 25. What follows comes from the same states as the rates above. The precursor's uptake is how often an empty site gains it for at least a second. Where the bound molecule stays that long, every collision is assumed to count, less any that a calculated saddle before that state turns back. Otherwise it's the collisions times the chance of its likeliest reaction that leaves its central atom there. It has a range where a product can fall back or carry that atom off, or where the whole molecule, if it ignored its neighbours, would fill most sites but leaves within a second, as the further step that uses that state up takes a second or no time. Where r²SCAN+rVV10 has a by-product leave within that second, its calculated exit is the further step, and gives no range.", "log10_of_the_precursor's_uptake_on_TiSi₂(001)_over_that_on_Si₃N₄": {"r²SCAN+rVV10": [0.2, 1.0, 1.7], "rev-vdW-DF2": [2.2, 2.9, 3.3], "optB88-vdW": [0.5, 1.8, "1.4 to 2.4"], "spread": [2.0, 1.9, 1.9]}, "at_400_C": "By r²SCAN+rVV10, on TiSi₂(001) the precursor binds by 4.5 eV and stays, and is assumed to be taken up at every collision, which is an upper limit, as any barrier on its way in is left out. On TiSi₂(001) its bound state already has a bond far longer than in the gas, and so is partly reacted. On TiSi₂(001) the face has to rearrange to reach its bound state. On Si₃N₄ the precursor is taken up by reacting (N–H* + MoF₆ → N–MoF₅* + HF), at about 10^3 s⁻¹. Its calculated uptake is at least tenfold faster on TiSi₂(001) by all 3 methods. It's over 1 s⁻¹ on both by all 3 methods."}, "run_times": {"about": "Measured hours of all the calculations that this pair draws on, most of which other records share. A card is a GPU.", "programs": ["dft", "dft", "PET-MAD-S 1.6.0", "simple-dftd3 1.7"], "r²SCAN+rVV10": {"core_hours": 668.01}, "rev-vdW-DF2": {"core_hours": 20.97}, "optB88-vdW": {"core_hours": 25.51}, "HSE06-D3(BJ)": {"core_hours": 2.89, "card_hours": 0.09}, "searches, and other runs": {"core_hours": 133.76, "card_hours": 0.1}}}